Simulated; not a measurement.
{"series": "Core levels after adsorption of compounds of W on bare cubic TaN(100), distorted", "what_changes": "the ligands", "about": "These values are gathered from the members' own records, and the series may have further members that aren't given here. A pair of members is compared in the methods that have both. The methods disagree on it if two put it in opposite orders, each by more than any stated margin, and it's otherwise too close to tell if one is within that margin. Signs are counted likewise. A percentage is null where the mean size is within the margin. Agreement between methods doesn't show that they're right.", "quantities": [{"quantity": "W 4f7/2 binding energy from the Fermi level, in eV", "methods_and_checks": ["Plane-wave PAW DFT in VASP 6.6.1, as the difference of total energies with and without a core hole, corrected on a surface for the hole's periodic images. Each functional takes the same structure, which r²SCAN+rVV10 in our DFT code relaxed, mostly from a learned potential's proposal. Each element's binding energies are tied to one measured line, so the functionals' agreement on their size shows little, and it's their changes between members that test them. The runs have a frozen core, and on our test molecules r²SCAN's 2p shifts of Al, Si, P and S were on average 6 to 7% larger than all-electron PySCF's, by up to 0.6 eV, and some metals' were off by as large a share or more. A small shift whose initial- and final-state parts nearly cancel can be off by a larger one. A member with unlike atoms of an element gives the sort that its note names. Unless the quantity names an element, that atom can be of another element from one member to the next, as the one that binds comes first. Outside metals each face has its own zero, its vacuum level, so a change of binding energy between faces includes that of their potentials, and spectra wouldn't show it as it stands. Members can differ in their site and coverage, and their own records have the known errors."], "members": [{"member": "WCl5", "note": "4f7/2 of W in WCl5, bonded to 5 Cl, and to N and 2 Ta of the surface; its own record has a doubt; its sort is unchecked against measurements. Here the slab is probably too thin or too distorted, so Ta's lines may be off by 0.8 eV, which can be most of a shift, and others are less sure.", "r²SCAN": 31.98, "RPBE": 31.97, "PBEsol": 31.98}, {"member": "WF6", "note": "4f7/2 of W in WF6, bonded to 6 F, and to N and Ta of the surface; its own record has a doubt; its sort is unchecked against measurements. Here the slab is probably too thin or too distorted, so Ta's lines may be off by 0.8 eV, which can be most of a shift, and others are less sure.", "r²SCAN": 33.5, "RPBE": 33.38, "PBEsol": 33.36}, {"member": "W(CO)6", "note": "4f7/2 of W in W(CO)6, bonded to 6 C; its own record has a doubt; its sort is unchecked against measurements. Here the slab is probably too thin or too distorted, so Ta's lines may be off by 0.8 eV, which can be most of a shift, and others are less sure.", "r²SCAN": 31.51, "RPBE": 31.48, "PBEsol": 31.44}, {"member": "W(NtBu)2(NMe2)2", "note": "4f7/2 of W in W(NtBu)2(NMe2)2, bonded to 4 N, and to N of the surface; its own record has a doubt; its sort is unchecked against measurements. Here the slab is probably too thin or too distorted, so Ta's lines may be off by 0.8 eV, which can be most of a shift, and others are less sure.", "r²SCAN": 32.88, "RPBE": 32.7, "PBEsol": 32.64}], "agreement": {"margin": 0.1, "all methods": {"on_each_member's_sign": {"agree": 4, "disagree": 0}, "on_each_pair's_order": {"agree": 6, "disagree": 0}}, "RPBE against r²SCAN": {"on_each_member's_sign": {"agree": 4, "disagree": 0}, "on_each_pair's_order": {"agree": 6, "disagree": 0}, "mean_difference": -0.085, "mean_absolute_difference_as_percent_of_the_mean_size": 0.3, "mean_absolute_difference_in_changes_between_members_as_percent_of_their_mean_size": 8.7}, "PBEsol against r²SCAN": {"on_each_member's_sign": {"agree": 4, "disagree": 0}, "on_each_pair's_order": {"agree": 6, "disagree": 0}, "mean_difference": -0.113, "mean_absolute_difference_as_percent_of_the_mean_size": 0.3, "mean_absolute_difference_in_changes_between_members_as_percent_of_their_mean_size": 11.5}}}, {"quantity": "shift from the substrate's own line, of a surface atom that the species has changed, in eV", "methods_and_checks": ["Plane-wave PAW DFT in VASP 6.6.1, as the difference of total energies with and without a core hole, corrected on a surface for the hole's periodic images. Each functional takes the same structure, which r²SCAN+rVV10 in our DFT code relaxed, mostly from a learned potential's proposal. Each element's binding energies are tied to one measured line, so the functionals' agreement on their size shows little, and it's their changes between members that test them. The runs have a frozen core, and on our test molecules r²SCAN's 2p shifts of Al, Si, P and S were on average 6 to 7% larger than all-electron PySCF's, by up to 0.6 eV, and some metals' were off by as large a share or more. A small shift whose initial- and final-state parts nearly cancel can be off by a larger one. A member with unlike atoms of an element gives the sort that its note names. Unless the quantity names an element, that atom can be of another element from one member to the next, as the one that binds comes first. Outside metals each face has its own zero, its vacuum level, so a change of binding energy between faces includes that of their potentials, and spectra wouldn't show it as it stands. Members can differ in their site and coverage, and their own records have the known errors."], "members": [{"member": "WCl5", "note": "4f7/2 of surface Ta bonded to 5 N, and to Cl and W of the species; its own record has a doubt; its sort is unchecked against measurements. Here the slab is probably too thin or too distorted, so Ta's lines may be off by 0.8 eV, which can be most of a shift, and others are less sure.", "r²SCAN": 0.04, "RPBE": -0.02, "PBEsol": -0.03}, {"member": "WF6", "note": "4f7/2 of surface Ta bonded to 5 N, and to 2 F and W of the species; its own record has a doubt; its sort is unchecked against measurements. Here the slab is probably too thin or too distorted, so Ta's lines may be off by 0.8 eV, which can be most of a shift, and others are less sure.", "r²SCAN": 0.14, "RPBE": 0.03, "PBEsol": 0.0}, {"member": "W(CO)6", "note": "4f7/2 of surface Ta bonded to 5 N, and to C of the species; its own record has a doubt; its sort is unchecked against measurements. Here the slab is probably too thin or too distorted, so Ta's lines may be off by 0.8 eV, which can be most of a shift, and others are less sure.", "r²SCAN": -0.5, "RPBE": -0.5, "PBEsol": -0.51}, {"member": "W(NtBu)2(NMe2)2", "note": "4f7/2 of surface Ta bonded to 4 N, and to N of the species; its own record has a doubt; its sort is unchecked against measurements. Here the slab is probably too thin or too distorted, so Ta's lines may be off by 0.8 eV, which can be most of a shift, and others are less sure.", "r²SCAN": -0.53, "RPBE": -0.58, "PBEsol": -0.6}], "agreement": {"margin": 0.1, "all methods": {"on_each_member's_sign": {"agree": 2, "disagree": 0, "too_close_to_tell": 2}, "on_each_pair's_order": {"agree": 4, "disagree": 0, "too_close_to_tell": 2}}, "RPBE against r²SCAN": {"on_each_member's_sign": {"agree": 2, "disagree": 0, "too_close_to_tell": 2}, "on_each_pair's_order": {"agree": 4, "disagree": 0, "too_close_to_tell": 2}, "mean_difference": -0.055, "mean_absolute_difference_as_percent_of_the_mean_size": 18.2, "mean_absolute_difference_in_changes_between_members_as_percent_of_their_mean_size": 13.3}, "PBEsol against r²SCAN": {"on_each_member's_sign": {"agree": 2, "disagree": 0, "too_close_to_tell": 2}, "on_each_pair's_order": {"agree": 4, "disagree": 0, "too_close_to_tell": 2}, "mean_difference": -0.0725, "mean_absolute_difference_as_percent_of_the_mean_size": 24.0, "mean_absolute_difference_in_changes_between_members_as_percent_of_their_mean_size": 15.3}}}, {"quantity": "shift of the named atom's line from the free molecule's, in eV", "methods_and_checks": ["Plane-wave PAW DFT in VASP 6.6.1, as the difference of total energies with and without a core hole, corrected on a surface for the hole's periodic images. Each functional takes the same structure, which r²SCAN+rVV10 in our DFT code relaxed, mostly from a learned potential's proposal. Each element's binding energies are tied to one measured line, so the functionals' agreement on their size shows little, and it's their changes between members that test them. The runs have a frozen core, and on our test molecules r²SCAN's 2p shifts of Al, Si, P and S were on average 6 to 7% larger than all-electron PySCF's, by up to 0.6 eV, and some metals' were off by as large a share or more. A small shift whose initial- and final-state parts nearly cancel can be off by a larger one. A member with unlike atoms of an element gives the sort that its note names. Unless the quantity names an element, that atom can be of another element from one member to the next, as the one that binds comes first. Outside metals each face has its own zero, its vacuum level, so a change of binding energy between faces includes that of their potentials, and spectra wouldn't show it as it stands. Members can differ in their site and coverage, and their own records have the known errors."], "members": [{"member": "WF6", "note": "4f7/2 of W in WF6, bonded to 6 F, and to N and Ta of the surface; counted from free WF6's W bonded to 6 F; its own record has a doubt; its sort is unchecked against measurements. Here the slab is probably too thin or too distorted, so Ta's lines may be off by 0.8 eV, which can be most of a shift, and others are less sure.", "r²SCAN": -9.09, "RPBE": -8.62, "PBEsol": -8.34}, {"member": "W(NtBu)2(NMe2)2", "note": "4f7/2 of W in W(NtBu)2(NMe2)2, bonded to 4 N, and to N of the surface; counted from free W(NtBu)2(NMe2)2's W bonded to 4 N; its own record has a doubt; its sort is unchecked against measurements. Here the slab is probably too thin or too distorted, so Ta's lines may be off by 0.8 eV, which can be most of a shift, and others are less sure.", "r²SCAN": -1.99, "RPBE": -1.98, "PBEsol": -1.73}], "agreement": {"margin": 0.1, "all methods": {"on_each_member's_sign": {"agree": 2, "disagree": 0}, "on_each_pair's_order": {"agree": 1, "disagree": 0}}, "RPBE against r²SCAN": {"on_each_member's_sign": {"agree": 2, "disagree": 0}, "on_each_pair's_order": {"agree": 1, "disagree": 0}, "mean_difference": 0.24, "mean_absolute_difference_as_percent_of_the_mean_size": 4.3, "mean_absolute_difference_in_changes_between_members_as_percent_of_their_mean_size": 6.5}, "PBEsol against r²SCAN": {"on_each_member's_sign": {"agree": 2, "disagree": 0}, "on_each_pair's_order": {"agree": 1, "disagree": 0}, "mean_difference": 0.505, "mean_absolute_difference_as_percent_of_the_mean_size": 9.1, "mean_absolute_difference_in_changes_between_members_as_percent_of_their_mean_size": 6.9}}}, {"quantity": "C 1s binding energy from the Fermi level, in eV", "methods_and_checks": ["Plane-wave PAW DFT in VASP 6.6.1, as the difference of total energies with and without a core hole, corrected on a surface for the hole's periodic images. Each functional takes the same structure, which r²SCAN+rVV10 in our DFT code relaxed, mostly from a learned potential's proposal. Each element's binding energies are tied to one measured line, so the functionals' agreement on their size shows little, and it's their changes between members that test them. The runs have a frozen core, and on our test molecules r²SCAN's 2p shifts of Al, Si, P and S were on average 6 to 7% larger than all-electron PySCF's, by up to 0.6 eV, and some metals' were off by as large a share or more. A small shift whose initial- and final-state parts nearly cancel can be off by a larger one. A member with unlike atoms of an element gives the sort that its note names. Unless the quantity names an element, that atom can be of another element from one member to the next, as the one that binds comes first. Outside metals each face has its own zero, its vacuum level, so a change of binding energy between faces includes that of their potentials, and spectra wouldn't show it as it stands. Members can differ in their site and coverage, and their own records have the known errors."], "members": [{"member": "W(CO)6", "note": "1s of C in W(CO)6, bonded to O and W, and to 2 Ta of the surface; its own record has a doubt; its sort is unchecked against measurements. Here the slab is probably too thin or too distorted, so Ta's lines may be off by 0.8 eV, which can be most of a shift, and others are less sure.", "r²SCAN": 284.45, "RPBE": 284.45, "PBEsol": 284.68}, {"member": "W(NtBu)2(NMe2)2", "note": "1s of C in W(NtBu)2(NMe2)2, bonded to 3 H and N; its own record has a doubt; its sort is unchecked against measurements. Here the slab is probably too thin or too distorted, so Ta's lines may be off by 0.8 eV, which can be most of a shift, and others are less sure.", "r²SCAN": 286.05, "RPBE": 285.97, "PBEsol": 285.87}], "agreement": {"margin": 0.1, "all methods": {"on_each_member's_sign": {"agree": 2, "disagree": 0}, "on_each_pair's_order": {"agree": 1, "disagree": 0}}, "RPBE against r²SCAN": {"on_each_member's_sign": {"agree": 2, "disagree": 0}, "on_each_pair's_order": {"agree": 1, "disagree": 0}, "mean_difference": -0.04, "mean_absolute_difference_as_percent_of_the_mean_size": 0.0, "mean_absolute_difference_in_changes_between_members_as_percent_of_their_mean_size": 5.0}, "PBEsol against r²SCAN": {"on_each_member's_sign": {"agree": 2, "disagree": 0}, "on_each_pair's_order": {"agree": 1, "disagree": 0}, "mean_difference": 0.025, "mean_absolute_difference_as_percent_of_the_mean_size": 0.1, "mean_absolute_difference_in_changes_between_members_as_percent_of_their_mean_size": 25.6}}}]}